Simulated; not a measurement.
{"formula": "TlTaCl6", "space_group": "C2/c", "property": "effective masses", "method": {"name": "r²SCAN+rVV10 without spin–orbit coupling or phonons, as the bare bands' conductivity masses, averaged over each edge's carriers at 300 K", "program": "The DFT code and BoltzTraP2 26.3.1", "known_error": "We have no test on bands as narrow as its holes', whose masses depend strongly on the functional, and whose real carriers often hop as small polarons, while in our tests the electrons' masses of 12 semiconductors were 8% off HSE06's."}, "notes": ["A carrier's mass is the harmonic mean over directions.", "The distance to the next band is the least at one k-point, among the states within 0.1 eV of the edge.", "Spin–orbit coupling on its heavy atoms can change the masses markedly.", "Coordinates of k are in the reciprocal axes of the conventional cell.", "The remaining notes are on the crystal's structure and ground state.", "The gap of a halide in r²SCAN+rVV10 is typically 25 to 35% too narrow, by our tests."], "values": {"electron_mass_mₑ": 1.7, "electron_masses_by_direction_mₑ": {"at 6° from [10−1]": 0.88, "at 6° from [101]": 2.5, "along b": 3.7}, "electron_density_of_states_mass_mₑ": 1.8, "effective_density_of_conduction_states_at_300_K_per_cm3": 5.8e+19, "conduction_bottom_at": "Γ", "distance_to_the_next_conduction_band_eV": 0.14, "hole_mass_mₑ": 6.4, "hole_masses_by_direction_mₑ": {"at 3° from a": 4.2, "at 3° from the normal to the ab plane": 8.0, "along b": 9.2}, "hole_density_of_states_mass_mₑ": 14, "effective_density_of_valence_states_at_300_K_per_cm3": 1.3e+21, "valence_top_at": "near k = (0.28, 0.34, −0.36)", "distance_to_the_next_valence_band_eV": 0.0}, "structure": {"cell": {"a": 11.708, "b": 6.103, "c": 11.786, "beta": 101.19}, "sites": [["Tl", "4e", 0, 0.0849, 0.25], ["Ta", "4c", 0.25, 0.25, 0], ["Cl", "8f", 0.0768, 0.4017, 0.8936], ["Cl", "8f", 0.1454, 0.0654, 0.5332], ["Cl", "8f", 0.2121, 0.4091, 0.171]], "relaxed_in": "r²SCAN+rVV10", "starting_structure": "a calculated one from the Materials Project"}, "ground_state": {"method": "r²SCAN+rVV10", "program": "dft", "energy_above_hull_meV_per_atom": 0, "magnetic_order": "none"}, "run_times": {"this_property": ["r²SCAN+rVV10 single point with band energies, 6 runs (16 atoms, 24 k-points): from 6 s (bands at 44 k-points) to 33 s (bands at 265 k-points) on 16 vCPUs, summing to 1.7 min.", "r²SCAN+rVV10 single point with band energies (16 atoms, 24 k-points, bands at 1 k-point): 14 s on 4 vCPUs (Intel Xeon).", "BoltzTraP2, band interpolation and Boltzmann transport (16 atoms, 16 bands, 599 irreducible k-points): 25 s on 4 vCPUs (AMD EPYC).", "Together these used 30 vCPU-minutes."]}}